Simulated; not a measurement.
{"formula": "MgPd4Pt4", "space_group": "I4/mmm", "property": "relaxed structure and formation energy", "method": {"name": "r²SCAN", "program": "dft", "known_error": "On alloys and other crystals with few anions or none in our tests, it missed measured formation enthalpies by 0.05 eV per atom and volumes by 1.5% on average. Its competing phases and elements may have used any of our builds. Put on one zero, their energies agreed within 0.13 meV per atom in nine of ten, but about one magnetic run in fifty ended in another state."}, "notes": ["A learned potential took the relaxation's first steps, and DFT finished it. No distortion of lower symmetry was looked for, except any that an order of spins or orbitals brings, so the crystal may be unstable against one.", "The values with spin–orbit coupling rest on a further run, with no atom moved. All the others leave it out.", "The hull is built from a list of measured and predicted phases of these elements, in the same method. Most of those were relaxed by a learned potential and then loosely by DFT, which in a few left the potential's cell as it was.", "In our tests the cohesive energies of 22 transition metals missed by 0.4 eV per atom on average, and a compound carries its elements' errors in proportion.", "The states at the Fermi level are averaged over about 0.1 eV.", "The formation energy is relative to hcp Mg, fcc Pd (ferromagnetic in r²SCAN, unlike the real metal; the moments lower that metal by about 10 meV per Pd atom) and fcc Pt.", "Our list of phases has no other structure of this formula, so none was compared."], "values": {"formation_energy_eV_per_atom": -0.274, "energy_above_hull_meV_per_atom": 25, "cohesive_energy_eV_per_atom": 4.81, "band_gap_eV": 0.0, "states_at_fermi_level_per_eV_per_atom": 1.06, "unenhanced_sommerfeld_coefficient_mJ_per_K2_per_mol_of_atoms": 2.5, "density_g_per_cm3": 15.05, "volume_Å3_per_atom": 15.09, "magnetic_order": "none", "formation_energy_with_spin_orbit_eV_per_atom": -0.27, "band_gap_with_spin_orbit_eV": 0.0, "states_at_fermi_level_with_spin_orbit_per_eV_per_atom": 1.0, "dimensions_of_bonding": 3, "is_polar": false, "nearest_neighbours_Å": {"Mg–Pd": 2.75, "Pd–Pt": 2.76}, "neighbours": {"Mg": "8 Pd at 2.75 Å and 4 Pt at 2.80 Å [cuboctahedron]", "Pd": "2 Mg at 2.75 Å, 6 Pt (4 at 2.76 and 2 at 2.81 Å) and 4 Pd at 2.78 Å [cuboctahedron]", "Pt": "6 Pd (4 at 2.76 and 2 at 2.81 Å), 5 Pt (4 at 2.77 and 1 at 2.82 Å) and 1 Mg at 2.80 Å [cuboctahedron]"}, "shortest_distances_of_other_pairs_Å": {"Mg–Mg": 3.84}, "lowest_mixture_of_other_formulas": [{"formula": "MgPd2Pt5", "space_group": "I4/mmm", "share_of_atoms": 0.639, "formation_energy_eV_per_atom": -0.351, "structure_is_from": "Alexandria"}, {"formula": "MgPd6Pt", "space_group": "Fm-3m", "share_of_atoms": 0.25, "formation_energy_eV_per_atom": -0.291, "structure_is_by_analogy": true}, {"formula": "Pd7Pt", "space_group": "Fm-3m", "share_of_atoms": 0.111, "formation_energy_eV_per_atom": -0.015, "structure_is_from": "Alexandria"}], "energy_above_that_mixture_meV_per_atom": 25}, "structure": {"cell": {"a": 8.411, "c": 3.838}, "sites": [["Mg", "2a", 0, 0, 0], ["Pd", "8h", 0.3345, 0.3345, 0], ["Pt", "8i", 0.3324, 0, 0]], "relaxed_in": "r²SCAN", "before_relaxation": {"source": "a calculated one from the Alexandria database", "space_group": "I4/mmm", "cell": {"a": 8.455, "c": 3.896}, "sites": [["Mg", "2a", 0, 0, 0], ["Pd", "8h", 0.3343, 0.3343, 0], ["Pt", "8i", 0.3324, 0, 0]]}}, "notes_on_the_results": {"notes": ["The relaxed crystal is itself among the listed phases, one from Alexandria.", "No lower state came from starting with parallel or opposed spins."]}, "run_times": {"relaxation_and_ground_state": ["The learned potential PET-MAD, first guess at the structure, which DFT may not use (9 atoms): 9 s on 4 vCPUs (AMD EPYC).", "r²SCAN single point, 9 runs (9 atoms): from 9 s (320 k-points, light settings) to 21 s (320 k-points, spin-polarised, light settings) on 4 vCPUs (AMD EPYC), summing to 2.4 min.", "r²SCAN single point, 8 runs (spin-polarised, light settings): from 6 s to 18 s (both of those: 18 atoms, 160 k-points) on 16 vCPUs (AMD EPYC), summing to 92 s.", "r²SCAN relaxation (9 atoms, 320 k-points, 4 steps): 22 s on 4 vCPUs (AMD EPYC).", "r²SCAN single point with band energies (9 atoms, 320 k-points, bands at 159 k-points): 10 s on 16 vCPUs (AMD EPYC).", "r²SCAN single point with density of states (9 atoms, 192 k-points, 1,536-point k-mesh for the density of states): 21 s on 4 vCPUs (AMD EPYC).", "r²SCAN+SOC single point with density of states (9 atoms, 192 k-points, 1,536-point k-mesh for the density of states): 24 s on 16 vCPUs (AMD EPYC).", "Together these used 47 vCPU-minutes."]}}